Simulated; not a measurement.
{"formula": "Fe2Pd7", "space_group": "Fmmm", "property": "vacancy", "of": {"defect": "Pd vacancy", "site": ["Pd", "4a", 0, 0, 0], "charge": 0}, "method": {"name": "r²SCAN supercell, relaxed in a fixed cell", "program": "dft", "known_error": "In 25 pure metals the vacancy's energy was 0.3 eV from the measured one on average and up to 1.1 eV off; no alloy or metallic compound was checked, and of magnetic compounds only two oxides, whose O vacancies were 0.3 and 0.9 eV too high."}, "notes": ["It is in a ferromagnetic supercell of 72 atoms that repeats every 11.1 Å.", "In the compound the chemical potential of Pd is at most its element's, and wherever it is lower, the vacancy costs less by as much.", "An element's sites are numbered in the order in which the structure lists them.", "The remaining notes are on the crystal's structure and ground state.", "r²SCAN can give a metal moments that are too large, or that the real one lacks, and can choose the wrong order."], "structure": {"cell": {"a": 3.957, "b": 11.092, "c": 11.891}, "sites": [["Fe", "8i", 0, 0, 0.3424], ["Pd", "4a", 0, 0, 0], ["Pd", "8h", 0, 0.3344, 0], ["Pd", "16m", 0, 0.1562, 0.1715]], "relaxed_in": "r²SCAN", "starting_structure": "a guess, made by putting other elements into another crystal's structure, and relaxing or resizing it with learned potentials"}, "values": {"formation_energy_with_its_atom_put_in_its_element_eV": 1.19, "the_same_with_no_atom_moved_eV": 1.49, "element_as": "fcc Pd (space group Fm-3m, ferromagnetic in r²SCAN, unlike the real metal; the moments lower that metal by about 10 meV per Pd atom)", "change_of_net_moment_muB": -0.3}, "ground_state": {"method": "r²SCAN", "program": "dft", "energy_above_hull_meV_per_atom": 0, "magnetic_order": "ferromagnetic"}, "notes_on_the_results": {"notes": ["Of the sites that DFT relaxed, the cheapest is Pd1.", "Relaxing moves the nearest atoms: 8 Pd by 0.12 Å inwards on average; 4 Fe by 0.04 Å outwards.", "A learned potential (PET-OMat) gave DFT its first guesses, and found no other low minimum by pushing the atoms around this vacancy. Also relaxed: Pd2, 0.32 eV higher (its largest move is Pd's 0.16 Å); Pd3, 0.40 eV higher (its largest move is Pd's 0.14 Å). That comparison is only on the relaxation's coarser k-points."]}, "run_times": {"this_property": ["The learned potential PET-OMat, relaxations of a supercell with a vacancy (71 atoms, 3 defect positions): 40 s on 16 vCPUs (AMD EPYC).", "r²SCAN relaxation in a fixed cell, 4 runs (16 k-points, spin-polarised): from 71 s (71 atoms, 4 steps) to 2.4 min (71 atoms, 3 steps) on 16 vCPUs (AMD EPYC), summing to 6.4 min.", "r²SCAN single point, 5 runs (spin-polarised): from 54 s (71 atoms, 16 k-points) to 3.6 min (71 atoms, 144 k-points) on 16 vCPUs (AMD EPYC), summing to 9.6 min.", "r²SCAN single point (9 atoms, 128 k-points, spin-polarised): 41 s on 4 vCPUs (AMD EPYC).", "Together these used 4.5 vCPU-hours.", "Its runs, timed or not, include those on the perfect crystal, but not any shared ones behind its element's energy."]}}